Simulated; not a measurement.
{"formula": "SrTe2F10", "space_group": "C2/c", "property": "point defect", "of": {"defect": "Te vacancy"}, "method": {"name": "r²SCAN+rVV10 supercell at one k-point, searched from several starting structures in PBEsol, corrected for its size, and set against HSE06's band edges", "program": "VASP 6.6.1, with our DFT code for the band edges and the permittivity, and pydefect 0.10.1 for the correction"}, "notes": ["Charges from +2 to −4 were calculated, in a supercell of 78 atoms whose images lie 9.8 Å apart. There, at one mean-value k-point, away from Γ, VASP relaxed 34 defect structures with PBEsol, and then, with r²SCAN+rVV10, the best at each charge that the defect held. A relaxation stops, often at its first step in the second functional, once it is predicted to gain under 4 meV more in the first or 8 meV in the second, and that gain is counted. One that runs out of steps may have up to 50 meV left. The size correction (after Kumagai and Oba) uses a static permittivity of 7.6 to 13.2 by axis.", "Only the nearest neighbours are listed, so longer bonds may be left out.", "The remaining notes are on the crystal's structure and ground state.", "The gap of a halide in r²SCAN+rVV10 is typically 25 to 35% too narrow, by our tests."], "caution": "Some of these results are doubtful; see the notes after them.", "values": {"stable_charges": null, "transition_levels": null, "formation_energy_with_fermi_level_at_valence_band_top_eV": null, "formation_energy_with_fermi_level_in_mid_gap_eV": null}, "structure": {"cell": {"a": 16.938, "b": 4.642, "c": 9.758, "beta": 110.91}, "sites": [["Sr", "4e", 0, 0.0509, 0.25], ["Te", "8f", 0.1578, 0.4648, 0.5598], ["F", "8f", 0.0587, 0.251, 0.5502], ["F", "8f", 0.0692, 0.4181, 0.8636], ["F", "8f", 0.1055, 0.2657, 0.1567], ["F", "8f", 0.1653, 0.1006, 0.4532], ["F", "8f", 0.2019, 0.2629, 0.7459]], "relaxed_in": "r²SCAN+rVV10", "starting_structure": "a calculated one from the Open Quantum Materials Database"}, "ground_state": {"method": "r²SCAN+rVV10", "program": "our DFT code", "energy_above_hull_meV_per_atom": 0, "magnetic_order": "none"}, "notes_on_the_results": {"notes": ["The band edges are HSE06's, by our DFT code, 6.6 eV apart. Aligned by the mean electrostatic potential, HSE06's valence-band top lies 0.64 eV below r²SCAN+rVV10's, and its conduction-band bottom 0.41 eV above r²SCAN+rVV10's, whose gap is 5.51 eV with the supercell's settings. These values leave out spin–orbit coupling, which narrows the ground state's gap by 0.10 eV. Unless it is said below, a deep level stays put while those edges move, so its depth changes by that edge's shift.", "The defect's levels aren't settled, since at a charge of 0, −2 and −4 the whole cell rearranged. Started from the same rearrangement, the perfect supercell gains nothing that matters in PBEsol, so the rearrangement is the defect's own, and reaches too far for this cell.", "The study goes on without counting those runs of the defect, so none of the numbers below is settled. That leaves no calculated state at a charge of 0 and −4, though one there may be stable. It may lie far lower, so any formation energy below may be far too high, and any charge beyond those that were calculated is a guess. As the Fermi level rises through the gap, the defect's charge goes from 0 to −1, then −2. (0/−1) isn't settled: at a charge of 0, a state that holds its hole may be missing. (−1/−2) lies 1.95 eV above the valence-band top and 4.60 eV below the conduction-band bottom. It isn't known whether the defect can turn positive.", "At a charge of −2, one Sr atom nearby moves 1.3 Å towards the site, and then has 6 F at 2.30 to 2.73 Å, and two F have formed a bond of 1.60 Å. At a charge of −1, with one unpaired electron and 81% of the atoms' spin on one Te and three F, one F atom nearby moves 1.8 Å, and then has 1 F at 1.42 Å, while one other F atom moves 1.2 Å away from the site.", "Formation energy, not settled: 5.27 eV with the Fermi level in mid-gap (9.62 eV or less at the valence-band top and −1.29 eV at the conduction-band bottom), under the conditions of growth that favour the defect most, with a chemical potential, counted from the element at 0 K, of −3.66 eV for Te, in equilibrium with solid SrF₂ from the Materials Project and solid TeF₆ from the Materials Project. Under the conditions that favour it least, it costs 3.66 eV more. Where the energy is below zero, the defect would form until it had moved the Fermi level.", "At a charge of −1 the defect can capture an electron from the conduction-band bottom, which frees 4.60 eV. Its luminescence isn't settled, since its levels aren't, so these numbers are only for information. The atoms then move, by 11.2 amu^½ Å in mass-weighted distance, and give 1.55 eV to phonons, so the emission peaks at 3.05 eV. Of that relaxation, 0.42 eV is the correction for the cell's size, mostly for the ions' polarisation beyond it. The motion and its forces are only those within the cell. By the forces that set off that motion, the phonons' mean energy is 61 meV, and so the Huang–Rhys factor is 25. That makes the band 0.73 eV wide at half its height in the cold, and 0.80 eV at 300 K. The two states' parabolas cross 1.5 eV up, which is the classical barrier to capture without light. Any error in HSE06's gap passes into these energies.", "At a charge of +2, 0, −2 and −4 at least one starting structure didn't settle, or rearranged the whole cell, and is left out. At a charge of −2 or above, the vacancy's holes can bond the anions around it in many ways. So further starting structures brought those anions together, or moved one towards the empty site. The most promising new structures, if any, were also relaxed in r²SCAN+rVV10, and count where it finds them clearly lower. A still lower one isn't ruled out. Not every starting structure settled in the search for a distortion that traps a hole at a charge of −2, so a lower state at a charge of −1 may have been missed.", "These further numbers aren't settled. States at a charge of 0, −2 and −4 aren't counted, since the whole cell rearranged. If they are counted, then by r²SCAN+rVV10's own states, at 0, −1, −2 and −4, (0/−2) lies 1.55 eV above the valence-band top, (−2/−4) lies 2.83 eV above the valence-band top and the metastable (0/−1) lies 3.02 eV above the valence-band top. The formation energy in mid-gap is then 2.49 eV, under the conditions of growth that favour the defect most. At a charge of −1 the search for a trapped hole found one that is bound by 2.49 eV, but its level reached the gap's other edge, where this method can't follow it. The distortion that traps the hole costs 1.26 eV, so that its light would peak at 2.81 eV."], "on_the_method": {"known_error": "This sort of defect wasn't checked systematically, but donors' levels deeper than 0.1 eV were 0.4 eV from measured ones on average, and anion vacancies' 0.6 eV; formation energies were 0.5 eV off for Schottky and Frenkel pairs, nearly all in halides, and a like calculation of neutral oxygen vacancies was 0.8 eV off."}}, "run_times": {"this_property": ["Our DFT code, r²SCAN single point (26 atoms, 36 k-points): 19 s on 4 vCPUs (AMD EPYC).", "Our DFT code, r²SCAN single point (26 atoms, 108 k-points): 11 s on 16 vCPUs (AMD EPYC).", "Our DFT code, r²SCAN single point with band energies, 3 runs (26 atoms, 36 k-points): from 8 s (bands at 15 k-points) to 17 s (bands at 33 k-points) on 16 vCPUs (AMD EPYC), summing to 38 s.", "Our DFT code, HSE06 single point with band energies (26 atoms, 16 k-points, bands at 4 k-points): 89 s on 16 vCPUs (AMD EPYC).", "Our DFT code, r²SCAN single point with band energies (26 atoms, 60 k-points, bands at 4 k-points): 8 s on 16 vCPUs (AMD EPYC).", "Our DFT code, r²SCAN DFPT Γ-point phonons, permittivity and Born charges with their ground state (26 atoms, 36 k-points, further k-points of its own for the field's response): 61 s on 16 vCPUs (AMD EPYC).", "pydefect, finite-size charge corrections, 29 runs: 2 to 4 s each on 4 vCPUs (AMD EPYC), summing to 77 s.", "Its runs, timed or not, include those on the perfect crystal, and any on an element, but not those behind its hull of competing phases."]}}